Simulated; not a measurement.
{"formula": "Ba2ThZrS6", "space_group": "P2_1/c", "property": "electric field gradients and quadrupole couplings", "method": {"name": "r²SCAN+rVV10", "program": "dft", "known_error": "In our tests on 74 crystals, 83 quadrupole couplings of various elements lay typically 10% from the measured ones, and within 25% four times in five, though small ones can be far off."}, "notes": ["The gradients are for atoms at rest. Vzz is the tensor's principal value of largest size. A coupling is the size of eQVzz/h, for the isotope's tabulated quadrupole moment Q (Stone, IAEA, INDC(NDS)-0833, 2021). A site's number counts its element's sites in the structure's order.", "Spin–orbit coupling is left out, which can move the gradients at and beside Th. In our tests it moved some heavy elements' by next to nothing, and Bi's in Bi₂Se₃ by over half.", "We haven't compared a gradient at Th with measurement, so the known error doesn't cover it.", "The remaining notes are on the crystal's structure and ground state.", "The gap in r²SCAN+rVV10 is typically 20 to 30% too narrow, by our tests."], "caution": "Some of these results are doubtful; see the notes after them.", "structure": {"cell": {"a": 7.156, "b": 7.404, "c": 12.491, "beta": 124.58}, "sites": [["Ba", "4e", 0.2669, 0.0613, 0.7506], ["Th", "2a", 0, 0, 0], ["Zr", "2d", 0.5, 0, 0.5], ["S", "4e", 0.1764, 0.0169, 0.2597], ["S", "4e", 0.2541, 0.6944, 0.0433], ["S", "4e", 0.3525, 0.2118, 0.0441]], "relaxed_in": "r²SCAN+rVV10", "starting_structure": "a calculated one from the Alexandria database"}, "values": {"sites": {"Ba": {"Vzz_1e21_V_per_m2": -4.54, "asymmetry": 0.37, "isotope": "137Ba", "quadrupole_coupling_size_MHz": 25.9, "highest_NQR_line_MHz": 13.3}, "Th": {"Vzz_1e21_V_per_m2": 3.43, "asymmetry": 0.8, "isotope": "229Th", "quadrupole_coupling_size_MHz": 258, "highest_NQR_line_MHz": 70.5}, "Zr": {"Vzz_1e21_V_per_m2": 1.34, "asymmetry": 0.31, "isotope": "91Zr", "quadrupole_coupling_size_MHz": 5.68, "highest_NQR_line_MHz": 1.67}, "S1": {"Vzz_1e21_V_per_m2": -0.85, "asymmetry": 0.62, "Vzz_axis": "at 64° to its shortest bond (to Zr)", "isotope": "33S", "quadrupole_coupling_size_MHz": 1.43, "highest_NQR_line_MHz": 0.759}, "S2": {"Vzz_1e21_V_per_m2": -1.41, "asymmetry": 0.91, "Vzz_axis": "at 88° to its shortest bond (to Zr)", "isotope": "33S", "quadrupole_coupling_size_MHz": 2.36, "highest_NQR_line_MHz": 1.33}, "S3": {"Vzz_1e21_V_per_m2": -2.01, "asymmetry": 0.32, "Vzz_axis": "at 76° to its shortest bond (to Zr)", "isotope": "33S", "quadrupole_coupling_size_MHz": 3.37, "highest_NQR_line_MHz": 1.72}}}, "ground_state": {"method": "r²SCAN+rVV10", "program": "dft", "energy_above_hull_meV_per_atom": 35, "magnetic_order": "none"}, "notes_on_the_results": {"notes": ["By Löwdin's projections, S1's p orbital along the axis of Vzz holds 1.58 electrons, and the two across it 1.58 each on average; S2's p orbital along the axis of Vzz holds 1.61 electrons, and the two across it 1.57 each on average; S3's p orbital along the axis of Vzz holds 1.61 electrons, and the two across it 1.57 each on average. These counts move charge from anions to cations, so they compare only between sites with like neighbours, and to about 0.03 electron. In our tests an imbalance of under 0.2 electron followed the gradient poorly.", "Where the asymmetry is near 1, Vzz's sign and axis say little."]}, "run_times": {"this_property": ["r²SCAN+rVV10 single point with electric field gradients (20 atoms, 72 k-points): 21 s on 16 vCPUs (Intel Xeon).", "r²SCAN+rVV10 single point (20 atoms, 72 k-points): 31 s on 16 vCPUs (Intel Xeon).", "Together these used 14 vCPU-minutes."]}}